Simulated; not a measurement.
{"formula": "LiIO3", "space_group": "P6_3", "property": "the electronic and static permittivities, Born charges and optical vibrations at Γ", "method": {"name": "the dielectric response, starting from the crystal as relaxed in HSE06", "program": "our DFT code", "run_in": "HSE06", "as_run": ["Our DFT code calculated the response to a field and the vibrations at Γ by perturbation theory in HSE06, for the relaxed crystal. The force constants come from a coarser k-mesh than usual, and are corrected by the change that r²SCAN shows between the two."], "by_quantity": ["birefringence: HSE06, of the electrons alone, at long wavelengths; in size", "refractive index: HSE06, of the electrons alone, at long wavelengths"], "in_general": "Perturbation theory gives the electronic permittivity and, except in most magnets, the Born charges. Where it can't take the ground state's functional, another stands in. Harmonic vibrations give the ions' part. Against measurements, r²SCAN's electronic permittivity was typically 5% off (HSE06's 2%), at worst 31% high or 66% low, and the top frequency 3%. Across 120 crystals, r²SCAN's static permittivity was typically 4% off below 20, and 21% above. Our DFT code gives the electrons' response and force constants. A repeat uses VASP. Our own scripts take slopes where runs give only forces or Berry phases, impose symmetry and sum rules, find the modes, and apply Gonze and Lee's formulas."}, "notes": ["Our DFT code calculated the response to a field and the vibrations at Γ by perturbation theory in HSE06, for the relaxed crystal. The force constants come from a coarser k-mesh than usual, and are corrected by the change that r²SCAN shows between the two."], "values": {"electronic_permittivity": 3.17, "static_permittivity": 7.3, "refractive_index": 1.781, "birefringence": 0.129, "lowest_optical_vibration_at_Γ_in_cm⁻¹": 81, "highest_vibration_at_Γ_without_the_longitudinal_shift_in_cm⁻¹": 846, "highest_vibration_at_Γ_with_the_longitudinal_shift_in_cm⁻¹": 867}, "structure": {"cell": {"a": 5.49, "c": 5.211}, "sites": [["Li", "2a", 0, 0, 0], ["I", "2b", "1/3", "2/3", 0.0701], ["O", "6c", 0.0976, 0.7552, 0.2308]], "relaxed_in": "HSE06", "starting_structure": "a measured one from the Crystallography Open Database"}, "notes_on_the_results": {"notes": ["Electronic permittivity ε∞, with the ions held: 3.32 in the plane of a and b and 2.87 along c, with a mean of 3.17. Well below the gap and above the vibrations, the mean gives a refractive index of 1.781, and the birefringence is 0.129, with the lower index for a field along c.", "Born charges in e, as means over directions: Li +1.32 (principal values +1.09, +1.44 and +1.44), I +3.31 (principal values +2.82, +3.55 and +3.55), O −1.54 (principal values −2.42, −1.28 and −0.93). For a shift and a field along c they are +1.09, +2.82 and −1.30.", "Static permittivity, with the ions free and the cell held: 7.89 in the plane of a and b and 6.18 along c, with a mean of 7.32. Of the 4.15 that the ions add to the mean, 2.26 comes from the vibration at 324 cm⁻¹ (kinetic energy 80% Li and 20% O), 0.63 from that at 367 cm⁻¹ (77% O and 15% I) and 0.39 from that at 201 cm⁻¹ (88% Li). The lowest vibration that adds 0.1 or more is at 171 cm⁻¹ (91% O), and adds 0.27. The polar vibrations' mean frequency, weighted by what each adds and taken over inverse squares, is 297 cm⁻¹.", "Optical vibrations at Γ, without the longitudinal shift, run from 81 to 846 cm⁻¹, and number 27. The lowest one's kinetic energy is 68% I and 26% O, and the highest one's 93% O. With the field that a long polar wave brings, the highest frequency in any direction is 867 cm⁻¹, and that vibration's kinetic energy is 85% O and 14% I."]}, "run_times": {"this_calculation": ["Our DFT code, HSE06 DFPT Γ-point phonons with their ground state (10 atoms, 36 k-points): 3.5 min on 16 vCPUs (Intel Xeon).", "Our DFT code, r²SCAN DFPT Γ-point phonons with their ground state (10 atoms, 36 k-points): 99 s on 4 vCPUs (Intel Xeon).", "Our DFT code, r²SCAN DFPT Γ-point phonons with their ground state (10 atoms, 5×5×5 k-mesh): 48 s on 16 vCPUs (AMD EPYC).", "Our DFT code, HSE06 single point (10 atoms, 3×3×3 k-mesh): 10 s on 16 vCPUs (Intel Xeon).", "Our DFT code, HSE06 DFPT permittivity and Born charges with their ground state (10 atoms, 3×3×3 k-mesh, 4×4×4 k-mesh for the field's response in a reduced basis, 384-point k-mesh for the sum of the electric susceptibility, 3×3×3 k-mesh for the exact exchange in that response): 6.6 min on 16 vCPUs (AMD EPYC).", "Together these used 3.1 vCPU-hours."]}}